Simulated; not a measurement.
{"formula": "Co3Pt", "space_group": "I4/mmm", "property": "magnetic moments under pressure", "method": {"name": "r²SCAN, from cells of slightly less and more volume with the shape and atoms relaxed, at 0 K", "program": "dft", "known_error": "In our tests of r²SCAN on three strongly magnetic metals, the net moment's fall with pressure was within 12% of the measured one in two of them, but three times too small in YFe₂, and in 29 crystals whose d ln m/d ln V was 1 or more, another meta-GGA found no magnetic order in half, and typically differed by a factor of two in the rest."}, "notes": ["The values leave out spin–orbit coupling.", "The remaining notes are on the crystal's structure and ground state.", "r²SCAN puts the magnetic metals Cr, Fe and Co too low in energy beside many of their compounds, so one that has been made can seem unstable, most of all where that element is among its competing phases.", "r²SCAN can give a metal moments that are too large, or that the real one lacks, and can choose the wrong order."], "caution": "Some of these results are doubtful; see the notes after them.", "values": {"log_moment_slope_with_log_volume": null, "hydrostatic_bulk_modulus_GPa": null}, "structure": {"cell": {"a": 3.665, "c": 14.466}, "sites": [["Co", "4c", 0, 0.5, 0], ["Co", "4d", 0, 0.5, 0.25], ["Co", "4e", 0, 0, 0.1245], ["Pt", "4e", 0, 0, 0.3746]], "relaxed_in": "r²SCAN", "starting_structure": "a calculated one from the Alexandria database"}, "ground_state": {"method": "r²SCAN", "program": "dft", "energy_above_hull_meV_per_atom": 45, "magnetic_order": "ferromagnetic"}, "notes_on_the_results": {"notes": ["Under pressure the cell's shape doesn't follow smoothly, so the numbers that follow may be far off, and don't count as results. With 2% less and more volume (steps of 0.02 in ln V), and the shape and atoms relaxed, in the same magnetic order, the pressure changes by +17.63 and −16.40 GPa, which is a bulk modulus of 851 GPa. Each 1% of volume changes a by −0.71% and c by 2.42%. The integral of the spin density's size, which is 1.76 μB per atom, changes by −0.87% when squeezed and by +0.86% when stretched, so d ln m/d ln V is 0.43. The net moment changes by −0.014 and +0.075 μB per formula unit.", "Its elastic constants didn't settle whether the structure is mechanically stable, and these results are for it with its symmetry kept.", "The remaining notes are on the crystal's structure and ground state.", "The crystal lies 45 meV per atom above another structure of this formula, one from the Materials Project in space group P6_3/mmc."]}, "run_times": {"this_property": ["r²SCAN relaxation in a fixed cell, 7 runs (8 atoms, 1,125 k-points, spin-polarised): from 19 s to 49 s (both of those: 4 steps) on 16 vCPUs, summing to 3.7 min."]}}